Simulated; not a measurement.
{"formula": "Hf3RuCu2", "space_group": "P4/mmm", "property": "orbital make-up of the electronic states", "method": {"name": "r²SCAN, with Löwdin's projections of the states", "program": "our DFT code", "known_error": "In our tests on 61 crystals, our DFT code and VASP agreed within 0.05 eV on a centre and 1 point on a share nine times in ten, but another choice of orbitals often changes a share by 10 to 60% of itself, and typically moves a centre by 0.1 eV, or by 0.3 for an early metal's d and 0.7 for a metal's p."}, "notes": ["Our DFT code projects the states on free atoms' orbitals, made orthogonal by Löwdin's method, and our own script averages over energy, so counts and shares are approximate.", "A shell's centre is the mean energy of the middle 80% of its filled states, over all its element's atoms, and its marks are the means around their 10% and 90% points. Its count includes its share of the bonds, so a formally empty shell has one too.", "Energies are from the Fermi level, and states are counted down to −12 eV, or −17 for Hf 5d. A shell may have gaps between its marks, so its centre is a mean and needn't be a level. Weight in a distant band can pull a mark far out, and the centre too.", "Densities of states are of both spins, and are converged to about 5%, except beside narrow peaks and in dips. Those at the Fermi level are averaged over about 0.1 eV, so beside a steep edge they take in its tail.", "The rest of the states lies in shells that aren't named, such as most elements' outer s, or in no orbital, as between the atoms. Most metals' empty p shells aren't projected on, so their neighbours' counts and shares take in part of that weight.", "These states are calculated without spin–orbit coupling, which would split Hf 5d.", "The remaining notes are on the crystal's structure and ground state.", "r²SCAN can give a metal moments that are too large, or that the real one lacks, and can choose the wrong order."], "values": {"filled_shells": {"Hf 5d": {"electrons_per_atom": 3.1, "centre_eV": -2.54, "lower_mark_eV": -4.8, "upper_mark_eV": -0.3}, "Ru 4d": {"electrons_per_atom": 7.4, "centre_eV": -2.96, "lower_mark_eV": -4.5, "upper_mark_eV": -1.7}, "Cu 3d": {"electrons_per_atom": 9.6, "centre_eV": -3.54, "lower_mark_eV": -4.3, "upper_mark_eV": -2.5}}, "states_at_the_fermi_level_per_eV_per_atom": 0.6, "mean_states_per_eV_per_atom_in_ranges_from_the_fermi_level": {"−1.5 to 0 eV": 0.6, "−0.3 to 0 eV": 0.77, "0 to 0.3 eV": 0.69, "0 to 1.5 eV": 0.7}, "shares_at_the_fermi_level_percent": {"Hf 5d": 67, "Cu 3d": 9, "Ru 4d": 7, "the rest": 18}, "states_at_the_fermi_level_per_eV_per_atom_of_its_element": {"Hf 5d": 0.8, "Ru 4d": 0.24, "Cu 3d": 0.16}}, "structure": {"cell": {"a": 3.231, "c": 9.647}, "sites": [["Hf", "1a", 0, 0, 0], ["Hf", "2g", 0, 0, 0.3332], ["Ru", "1d", 0.5, 0.5, 0.5], ["Cu", "2h", 0.5, 0.5, 0.1688]], "relaxed_in": "r²SCAN", "starting_structure": "a calculated one from the Alexandria database"}, "ground_state": {"method": "r²SCAN", "program": "our DFT code", "energy_above_hull_meV_per_atom": 62, "magnetic_order": "antiferromagnetic"}, "notes_on_the_results": {"notes": ["Within 1.5 eV of the Fermi level the density of states, per eV and atom and averaged over about 0.1 eV, is highest (1.05) at the upper end of that range. Within 1.5 eV of the Fermi level it is lowest (0.49) at −1.05 eV."]}, "run_times": {"this_property": ["Our DFT code, r²SCAN single point with density of states (12 atoms, 363 k-points, 1,600-point k-mesh for the density of states, spin-polarised): 57 s on 16 vCPUs (Intel Xeon)."]}}